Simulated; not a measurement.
{"formula": "BaLaRh4", "space_group": "F-43m", "property": "surface energy and work function", "of": {"face": "(1 1 0)", "termination": "half a plane of Rh, with BaLaRh2 at 1.37 Å beneath it as cut"}, "method": {"name": "r²SCAN on a slab", "program": "dft", "known_error": "In our r²SCAN tests, work functions were 0.2 eV too low on average and up to 0.7 (37 faces of 16 crystals), and five elements' mean surface energies within 21% of measurement; compounds' are untested."}, "notes": ["The surface stress is rough: in our test on one face of a metal, it went from 0.8 to 1.9 N/m with the mesh and the thickness.", "The cut leaves half of one plane on each side, and a face that ends in a whole plane can have very different values.", "The cut breaks 18.9 Ba–Rh (3.21 Å), 14.2 La–Rh (3.21 Å), 14.2 Rh–Rh (2.74 Å) and 4.7 Ba–La (3.35 Å) bonds per nm², for the two new faces together.", "The slab is bare and stoichiometric. A learned potential (PET-OMat) chose its cut and starting positions, from which r²SCAN relaxed it. A reconstruction may have been missed, and no other thickness was tried."], "structure": {"cell": {"a": 7.741}, "sites": [["Ba", "4a", 0, 0, 0], ["La", "4c", 0.25, 0.25, 0.25], ["Rh", "16e", 0.6247, 0.6247, 0.6247]], "relaxed_in": "r²SCAN", "starting_structure": "a calculated one from the Alexandria database", "slab": {"atoms": 30, "thickness_A": 13.7, "surface_cell": {"a": 5.47, "b": 7.74, "gamma": 90.0}}}, "values": {"surface_energy_J_per_m2": 1.3, "work_function_eV": 3.02, "tensile_surface_stress_averaged_over_directions_N_per_m": 1.6, "outer_atoms_move_out_from_slab_middle_A": {"Rh": -0.28}}, "ground_state": {"method": "r²SCAN", "program": "dft", "energy_above_hull_meV_per_atom": 21, "magnetic_order": "none"}, "notes_on_the_results": {"notes": ["Another cut of this face gives 1.36 J/m², as the mean of its two sides."]}, "run_times": {"this_property": ["The learned potential PET-OMat, first guess at the structure, which DFT may not use (6 atoms): 9 s on 4 vCPUs (AMD EPYC).", "The learned potential PET-OMat, screening and relaxations of candidate slabs, 3 runs (at most 112 atoms): from 40 s (1 face) to 2.7 min (7 faces) on 16 vCPUs, summing to 4.7 min.", "r²SCAN relaxation in a fixed cell, 4 runs (cell with vacuum): from 17 s (18 atoms, 49 k-points, 5 steps) to 2.4 min (36 atoms, 28 k-points, 11 steps) on 16 vCPUs, summing to 5.9 min.", "r²SCAN relaxation in a fixed cell (48 atoms, 25 k-points, cell with vacuum, 6 steps): 2.3 min on 4 vCPUs (AMD EPYC 9R45).", "r²SCAN single point, 6 runs: from 17 s (18 atoms, 100 k-points, cell with vacuum) to 1.7 min (12 atoms, 900 k-points) on 16 vCPUs, summing to 6.8 min.", "r²SCAN single point, 3 runs: from 89 s (6 atoms, 1,500 k-points) to 3.1 min (12 atoms, 833 k-points) on 4 vCPUs (Intel Xeon), summing to 6.8 min.", "Together these used 5.2 vCPU-hours.", "These runs were for 5 cuts of its faces together."]}}